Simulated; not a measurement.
{"formula": "V13Fe2", "space_group": "P-1", "property": "relaxed structure and formation energy", "method": {"name": "r²SCAN", "program": "dft", "known_error": "On magnetic metals in our tests, it missed measured formation enthalpies by 0.08 eV per atom and volumes by 2% on average. Its competing phases and elements may have used any of our builds. Put on one zero, their energies agreed within 0.13 meV per atom in nine of ten, but about one magnetic run in fifty ended in another state."}, "notes": ["A learned potential took the relaxation's first steps, and DFT finished it. No distortion of lower symmetry was looked for, except any that an order of spins or orbitals brings, so the crystal may be unstable against one.", "The hull is built from a list of measured and predicted phases of these elements, in the same method. Most of those were relaxed by a learned potential and then loosely by DFT, which in a few left the potential's cell as it was.", "In our tests the cohesive energies of 22 transition metals missed by 0.4 eV per atom on average, and a compound carries its elements' errors in proportion.", "The states at the Fermi level are averaged over about 0.1 eV.", "A label such as V1 counts that element's sites, in the structure's order.", "The formation energy is relative to bcc V and ferromagnetic bcc Fe.", "Our list of phases has no other structure of this formula, so none was compared.", "r²SCAN puts the magnetic metals Cr, Fe and Co too low in energy beside many of their compounds, so one that has been made can seem unstable, most of all where that element is among its competing phases. In our tests, the formation energies of CoSb, Co₂P, Zr₂Co, HfCo₂, FeGe, FeSi and Cr₃Si lay about 0.1 to 0.2 eV per atom above measured ones, but those of Pt's alloys with Cr or Fe (CrPt₃, FePt, FePt₃ and Fe₃Pt) lay about as far below.", "r²SCAN can give a metal moments that are too large, or that the real one lacks, and can choose the wrong order."], "values": {"formation_energy_eV_per_atom": -0.044, "energy_above_hull_meV_per_atom": 6, "cohesive_energy_eV_per_atom": 4.71, "band_gap_eV": 0.0, "states_at_fermi_level_per_eV_per_atom": 0.97, "unenhanced_sommerfeld_coefficient_mJ_per_K2_per_mol_of_atoms": 2.29, "density_g_per_cm3": 6.68, "volume_Å3_per_atom": 12.83, "magnetic_order": "ferrimagnetic", "kind_of_order_is_decided_in_this_method": true, "net_moment_μB_per_formula_unit": 2.31, "dimensions_of_bonding": 3, "is_polar": false, "nearest_neighbours_Å": {"V–Fe": 2.5, "V–V": 2.52}, "neighbours": {"V1": "12 V (8 at 2.53 to 2.57 and 4 at 2.95 to 2.96 Å) and 2 Fe at 2.95 Å", "V2": "2 Fe at 2.54 and 2.55 Å and 12 V at 2.54 to 2.98 Å", "V3": "2 Fe at 2.51 and 2.53 Å and 12 V at 2.57 to 2.98 Å", "V4": "13 V (8 at 2.52 to 2.59 and 5 at 2.95 to 2.97 Å) and 1 Fe at 2.96 Å", "V5": "11 V at 2.53 to 2.98 Å and 3 Fe (2 at 2.54 and 1 at 2.98 Å)", "V6": "3 Fe (1 at 2.50, 1 at 2.97 and 1 at 2.99 Å) and 11 V at 2.52 to 2.96 Å", "V7": "1 Fe at 2.52 Å and 13 V at 2.56 to 2.98 Å", "Fe": "13 V (8 at 2.50 to 2.55 and 5 at 2.95 to 2.99 Å) and 1 Fe at 2.96 Å"}, "lowest_mixture_of_other_formulas": [{"formula": "V17Fe", "space_group": "Cmmm", "share_of_atoms": 0.6, "formation_energy_eV_per_atom": -0.027, "structure_is_from": "our own calculations"}, {"formula": "V3Fe", "space_group": "P4/mmm", "share_of_atoms": 0.4, "formation_energy_eV_per_atom": -0.085, "structure_is_by_analogy": true}], "energy_above_that_mixture_meV_per_atom": 6}, "structure": {"cell": {"a": 4.903, "b": 6.585, "c": 6.607, "alpha": 66.2, "beta": 82.08, "gamma": 81.65}, "sites": [["V", "1a", 0, 0, 0], ["V", "2i", 0.0666, 0.7313, 0.3999], ["V", "2i", 0.1955, 0.2054, 0.1972], ["V", "2i", 0.2688, 0.9358, 0.5994], ["V", "2i", 0.3268, 0.6652, -0.0005], ["V", "2i", 0.4102, 0.4028, 0.3932], ["V", "2i", 0.4642, 0.1364, 0.8002], ["Fe", "2i", 0.1337, 0.4671, 0.7988]], "relaxed_in": "r²SCAN", "before_relaxation": {"source": "a calculated one from the Alexandria database", "space_group": "P-1", "cell": {"a": 4.903, "b": 6.6, "c": 6.602, "alpha": 66.38, "beta": 81.89, "gamma": 81.64}, "sites": [["V", "1a", 0, 0, 0], ["V", "2i", 0.0658, 0.7312, 0.3998], ["V", "2i", 0.1956, 0.207, 0.1977], ["V", "2i", 0.2676, 0.9342, 0.6004], ["V", "2i", 0.3265, 0.6643, 0.0013], ["V", "2i", 0.4086, 0.4031, 0.3949], ["V", "2i", 0.4626, 0.1353, 0.8004], ["Fe", "2i", 0.1342, 0.4669, 0.7995]]}}, "notes_on_the_results": {"notes": ["The relaxed crystal is itself among the listed phases, one from Alexandria."]}, "run_times": {"relaxation_and_ground_state": ["The learned potential PET-OMat, first guess at the structure, which DFT may not use (15 atoms): 10 s on 4 vCPUs (AMD EPYC).", "r²SCAN single point, 2 runs (15 atoms, spin-polarised): 59 s (60 k-points) and 2.0 min (216 k-points, light settings) on 16 vCPUs (AMD EPYC).", "r²SCAN relaxation, 7 runs (15 atoms): from 22 s (200 k-points, 6 steps) to 4.7 min (200 k-points, spin-polarised, 7 steps) on 16 vCPUs (AMD EPYC), summing to 12 min.", "r²SCAN single point, 24 runs (15 atoms): from 10 s (240 k-points, light settings) to 2.1 min (216 k-points, spin-polarised, light settings) on 16 vCPUs, summing to 18 min.", "r²SCAN relaxation (15 atoms, 200 k-points, spin-polarised, 8 steps): 34 min on 16 vCPUs (AMD EPYC).", "r²SCAN single point with band energies, 2 runs (15 atoms, 480 k-points, bands at 292 k-points, spin-polarised): 1.7 min each on 16 vCPUs (AMD EPYC).", "Together these used 19 vCPU-hours."]}}